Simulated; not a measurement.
{"property": "XPS core-level shifts at a defect", "host": "monoclinic ZrO₂", "formula": "ZrO2", "space_group": "P2_1/c", "defect": "Si on a site of Zr next to a vacancy of O", "symbol": "Si_Zr–v_O(+2)", "charge": 2, "series": ["Core-level shifts of Si in monoclinic ZrO₂", "Core-level shifts of the host's atoms around a guest on a site of Zr next to a vacancy of O in monoclinic ZrO₂"], "method": "Every value is calculated by DFT, and not measured, in the plane-wave PAW program VASP 6.6.1. The cell has 144 sites, on a lattice from r²SCAN in our DFT code, with one mean-value k-point, a cutoff of 410 eV and the PAW files O, Si_GW and Zr_sv. The start is the lowest state of this charge in an earlier search of many sites, shapes and spins, in r²SCAN and HSE06. Its relaxation is in the meta-GGA r²SCAN, as a closed shell. That state's bonds, charges and core levels are used to choose at most three atoms, within 5.5 Å of the defect. On that structure, r²SCAN, the screened hybrid HSE06 and the GGA PBEsol give each one's binding energy as the difference of two total energies (ΔSCF), without and with a whole core hole. Its electron leaves the cell, the valence electrons relax, and the atoms and the other core electrons are held. The hole has no spin, and there is no spin–orbit coupling. Such an energy holds a constant of the PAW file, so only its shift is given, from a reference in the same supercell. Our own code aligns each cell with the perfect one by its far atoms' core levels, and takes out the potential of a charged defect's images, as Kumagai and Oba's point charges (Phys. Rev. B 89, 195205) in the crystal's calculated static permittivity. Bader charges are from critic2, with the smooth valence density summed in the whole density's basins, so they can differ from all-electron ones. The warm-ups start from neutral atoms' density, which in a charged cell draws a harmless warning from VASP's mixer (BRMIX).", "definitions": "A positive shift is to a higher binding energy. It's that between two peaks of one sample, with one Fermi level, in the limit of few defects. A defect that moves the Fermi level also moves all the peaks together, which isn't counted. A charged defect's own potential is counted, with no screening by free carriers or by a nearby defect of the other sign. The initial-state part is from the Kohn–Sham core level in the ground state, and the screening part is the rest, which is negative where the electrons screen the hole better than at the reference. The final state is the one that an SCF with a closed shell reached, and there are no satellites, widths or intensities. Few atoms lie beside a dilute defect, so a shift doesn't show that its peak could be seen. A small v is a vacancy.", "lab_check": "This method missed its lab check, whose mark was a mean miss of 25%. On 36 shifts of a host's atom with one or two known bonds changed, r²SCAN's mean miss was 0.63 eV, or 56% of the measured shifts' mean size (59% in HSE06 and 52% in PBEsol). Of the 34 that were measured at 0.3 eV or more, it gave 33 the right sign and 1 almost no shift, but it gave the smaller shift of Si–H in silicon the wrong sign. All are lines of O, C, Si, Ge or As, so no metal's line was checked, and none was measured at a lone defect in a bulk crystal. They are of the same bond at a surface, at an interface or in a film, where its strain, screening and charge differ. Our shift was too large in 13 of the 14 where our defect was charged (mostly O–H), and too small in 15 of the 22 where it was neutral. On 6 shifts between two forms of a guest, mostly in heavily doped or implanted samples, r²SCAN's mean miss was 2.55 eV (89%), with every sign right. Most of that miss is from two shifts in SiO₂ between forms of opposite charge, which it made about 2.5 times too large.", "known_error": "In our tests in r²SCAN, a cell about twice as large moved 35 shifts at 16 charged defects by a mean 0.02 eV (1.5% of their mean size) and at most 0.08, and 12 shifts at 6 neutral ones by a mean 0.04 eV (6%) and at most 0.15, at a deep defect in silicon. A cutoff of 600 eV with harder PAW files for the light elements moved 20 shifts by a mean 0.01 eV (0.7%). Like atoms' core levels in the perfect cells differ by up to 0.04 eV, and mostly by under 0.01, so a shift of under 0.1 eV means little. Searching 61 defects again, with three times the random moves, found a lower state at 7 of their 183 stable charges (4%).", "notes": ["In our tests on a few gas molecules, the frozen core of this PAW file for Si made Si 2p shifts about 10% larger than all-electron ΔSCF's in PySCF with bonds to F or Cl, and about 20% with bonds to O."], "lines": [{"line": "Si 2p", "atom": "Si2", "which": "the defect's own Si", "neighbours_in_r²SCAN": "4 O at 1.66 to 1.70 Å", "Bader_charge_in_r²SCAN_e": 3.17, "against": "the line of Si_Zr(0) in the same crystal", "shift_eV": {"r²SCAN": 0.2, "HSE06": 0.17, "PBEsol": 0.2}, "agreement_between_methods": "The three methods agree on the sign. They span 0.03 eV, or 16% of their mean size.", "parts_in_r²SCAN_eV": {"initial_state": 0.16, "screening": 0.04}, "alignment_and_images_included_in_r²SCAN_eV": 0.26, "reference_sites_in_r²SCAN": [{"neighbours": "4 O at 1.64 to 1.71 Å", "Bader_charge_e": 3.15}]}, {"line": "O 1s", "atom": "O1", "which": "part of the defect itself, on no site of O's own or sharing one", "neighbours_in_r²SCAN": "1 Si at 1.70 Å and 2 Zr at 2.17 to 2.69 Å", "Bader_charge_in_r²SCAN_e": -1.53, "against": "the mean line of O's sites in the perfect crystal", "shift_eV": {"r²SCAN": 1.19, "HSE06": 1.18, "PBEsol": 1.06}, "agreement_between_methods": "The three methods agree on the sign. They span 0.13 eV, or 11% of their mean size.", "parts_in_r²SCAN_eV": {"initial_state": 0.93, "screening": 0.26}, "alignment_and_images_included_in_r²SCAN_eV": 0.2, "reference_sites_in_r²SCAN": [{"share": 0.5, "neighbours": "4 Zr at 2.15 to 2.27 Å", "Bader_charge_e": -1.36, "shift_from_the_mean_eV": 0.22}, {"share": 0.5, "neighbours": "3 Zr at 2.05 to 2.16 Å", "Bader_charge_e": -1.3, "shift_from_the_mean_eV": -0.22}]}, {"line": "Zr 3d", "atom": "Zr7", "which": "the Zr whose bonds the defect changes most, or one of several such, which is on or near a site of its own, 2.2 Å from the nearest part of the defect", "neighbours_in_r²SCAN": "6 O at 2.02 to 2.24 Å", "Bader_charge_in_r²SCAN_e": 2.63, "against": "the line of Zr in the perfect crystal", "shift_eV": {"r²SCAN": 0.61, "HSE06": 0.66, "PBEsol": 0.6}, "agreement_between_methods": "The three methods agree on the sign. They span 0.06 eV, or 10% of their mean size.", "parts_in_r²SCAN_eV": {"initial_state": 0.6, "screening": 0.01}, "alignment_and_images_included_in_r²SCAN_eV": 0.18, "reference_sites_in_r²SCAN": [{"neighbours": "7 O at 2.05 to 2.27 Å", "Bader_charge_e": 2.66}]}], "structure_in_r²SCAN": {"shape": "One O lies between the sites, with 1 Si at 1.70 Å, 2 Zr at 2.17 to 2.69 Å and 3 O at 2.59 to 2.80 Å. One Si lies 0.32 Å from a 7-fold site of Zr, with 4 O at 1.66 to 1.70 Å. A 4-fold site of O is empty, 1.04 Å from the O and 2.46 Å from the Si. A 3-fold site of O is empty, 1.61 Å from the O and 2.22 Å from the Si. The two empty sites are 2.55 Å apart. Those two atoms are 1.70 Å apart. The empty site of O is of kind 1 of 2, which has 4 Zr at 2.15 to 2.27 Å in the perfect crystal. The empty site of O is of kind 2 of 2, which has 3 Zr at 2.05 to 2.16 Å in the perfect crystal.", "largest_force_eV_per_Å": 0.03, "triplet_above_the_closed_shell_at_this_structure_and_k_point_eV": 4.3, "nearest_and_most_shifted_atoms": {"columns": "atom, x, y and z (Å from the defect's middle), Bader charge (e), and initial-state shift (eV; O 1s, Si 2p and Zr 3d) from its own site in the perfect crystal, or for one of the defect's own atoms from its reference", "rows": ["O1 0.320 -0.133 -0.109 -1.53 +0.93", "Si2 -0.573 0.652 1.100 +3.17 +0.16", "O3 -1.816 1.575 0.492 -1.50 +0.78", "O4 -1.423 -0.637 1.744 -1.50 +0.61", "O5 0.272 1.717 2.113 -1.51 +0.54", "Zr6 0.180 -1.616 -1.687 +2.65 +0.52", "Zr7 -2.885 1.129 -1.324 +2.63 +0.60", "Zr8 1.966 -2.046 1.509 +2.65 +0.31", "Zr9 2.377 1.150 -1.280 +2.65 +0.19", "O10 0.892 -2.925 -0.208 -1.37 +0.48", "O11 -0.728 -0.669 -3.352 -1.32 +0.52", "O12 1.721 -0.444 -2.580 -1.36 +0.31", "O13 0.988 -0.645 2.738 -1.32 -0.15", "O14 0.973 2.394 -0.388 -1.29 -0.20", "O15 -1.518 2.438 -2.042 -1.30 +0.39", "O16 -1.602 -2.542 -1.888 -1.30 +0.49", "Zr17 -3.183 3.233 1.387 +2.68 +0.64", "O18 -4.267 2.206 -0.266 -1.33 +0.73"]}, "references": {"Si_Zr(0)": "One Si lies 0.75 Å from a 7-fold site of Zr, with 4 O at 1.64 to 1.71 Å."}, "primitive_cell_Å": ["5.1534 0.0000 -0.0098", "0.0000 5.2249 0.0000", "-0.8617 0.0000 5.2606"], "supercell_matrix": [[-1, -2, -1], [1, -2, 1], [-2, 1, 1]], "nearest_image_Å": 12.5}, "run_times": ["r²SCAN relaxation in VASP, with core levels and a triplet's single point, 2 runs (143 to 144 atoms): 1,142 to 1,178 s each on 16 vCPUs (AMD EPYC, Intel Xeon).", "r²SCAN relaxation of the perfect cell in VASP, with core levels and Bader charges (144 atoms): 405 s on 16 vCPUs (AMD EPYC).", "r²SCAN single point in VASP, and its Bader charges in critic2, 3 runs (143 to 144 atoms): 306 to 312 s each on 16 vCPUs (AMD EPYC, Intel Xeon).", "r²SCAN single points without a core hole and with each, in VASP, from a semilocal warm-up, 4 runs (143 to 144 atoms): 296 to 935 s each on 16 vCPUs (AMD EPYC).", "HSE06 single point without a core hole, in VASP, from a semilocal warm-up, 3 runs (143 to 144 atoms): 1,082 to 1,351 s each on 16 vCPUs (AMD EPYC, Intel Xeon).", "HSE06 single point with a core hole, in VASP, from a semilocal warm-up, 7 runs (143 to 144 atoms): 1,108 to 1,334 s each on 16 vCPUs (AMD EPYC, Intel Xeon).", "PBEsol single points without a core hole and with each, in VASP, from a semilocal warm-up, 4 runs (143 to 144 atoms): 230 to 523 s each on 16 vCPUs (AMD EPYC, Intel Xeon).", "PBEsol single point without a core hole, in VASP, from a semilocal warm-up (144 atoms): 140 s on 16 vCPUs (AMD EPYC)."]}